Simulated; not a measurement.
{"series": "Ions by the loss of F from SnF₄₋ₙ(OH)ₙ, in the gas", "what_changes": "the number of F ligands that OH replaces, n", "about": "These values are gathered from the members' own records, and the series may have further members that aren't given here. A pair of members is compared in the methods that have both. The methods disagree on it if two put it in opposite orders, each by more than any stated margin, and it's otherwise too close to tell if one is within that margin. Signs are counted likewise. A percentage is null where the mean size is within the margin. Agreement between methods doesn't show that they're right.", "quantities": [{"quantity": "the threshold at 0 K of dissociative attachment, with the electron on what is lost, in eV", "methods_and_checks": ["A threshold is the least energy that an electron has to bring for the parts at rest, with no barrier or resonance calculated, and a negative one means that the step gives out energy. Single points in PySCF, in a triple-zeta basis with diffuse functions (quadruple zeta for CCSD(T)), on ωB97X-D3(BJ) structures, with a shared spin–orbit shift and, unless the value is vertical, zero-point energy. A member may never have been made. Each ion has the lowest form that any start reached. Other isomers weren't searched for, and may lie lower. Thresholds of attachment aren't checked against measurements."], "members": [{"member": "e⁻ + SnF4 → SnF3 + F⁻", "ωB97M-V": 1.17, "PBE0-D3(BJ)": 1.15, "r²SCAN-D4": 1.17, "B2GP-PLYP-D3(BJ)": 1.14, "CCSD(T)": 1.33}, {"member": "e⁻ + SnF3(OH) → SnF2(OH) + F⁻", "ωB97M-V": 1.26, "PBE0-D3(BJ)": 1.23, "r²SCAN-D4": 1.24, "B2GP-PLYP-D3(BJ)": 1.23, "CCSD(T)": 1.41}, {"member": "e⁻ + SnF2(OH)2 → SnF(OH)2 + F⁻", "ωB97M-V": 1.36, "PBE0-D3(BJ)": 1.32, "r²SCAN-D4": 1.32, "B2GP-PLYP-D3(BJ)": 1.32, "CCSD(T)": 1.5}, {"member": "e⁻ + SnF(OH)3 → Sn(OH)3 + F⁻", "ωB97M-V": 1.46, "PBE0-D3(BJ)": 1.42, "r²SCAN-D4": 1.42, "B2GP-PLYP-D3(BJ)": 1.41, "CCSD(T)": 1.59}], "agreement": {"margin": 0.05, "all methods": {"on_each_member's_sign": {"agree": 4, "disagree": 0}, "on_each_pair's_order": {"agree": 6, "disagree": 0}}, "PBE0-D3(BJ) against ωB97M-V": {"on_each_member's_sign": {"agree": 4, "disagree": 0}, "on_each_pair's_order": {"agree": 6, "disagree": 0}, "mean_difference": -0.0325, "mean_absolute_difference_as_percent_of_the_mean_size": 2.5, "mean_absolute_difference_in_changes_between_members_as_percent_of_their_mean_size": 7.2}, "r²SCAN-D4 against ωB97M-V": {"on_each_member's_sign": {"agree": 4, "disagree": 0}, "on_each_pair's_order": {"agree": 6, "disagree": 0}, "mean_difference": -0.025, "mean_absolute_difference_as_percent_of_the_mean_size": 1.9, "mean_absolute_difference_in_changes_between_members_as_percent_of_their_mean_size": 14.4}, "B2GP-PLYP-D3(BJ) against ωB97M-V": {"on_each_member's_sign": {"agree": 4, "disagree": 0}, "on_each_pair's_order": {"agree": 6, "disagree": 0}, "mean_difference": -0.0375, "mean_absolute_difference_as_percent_of_the_mean_size": 2.9, "mean_absolute_difference_in_changes_between_members_as_percent_of_their_mean_size": 7.2}, "CCSD(T) against ωB97M-V": {"on_each_member's_sign": {"agree": 4, "disagree": 0}, "on_each_pair's_order": {"agree": 6, "disagree": 0}, "mean_difference": 0.145, "mean_absolute_difference_as_percent_of_the_mean_size": 11.0, "mean_absolute_difference_in_changes_between_members_as_percent_of_their_mean_size": 10.3}}}, {"quantity": "the threshold at 0 K of dissociative ionisation, in eV", "methods_and_checks": ["A threshold is the least energy that an electron has to bring for the parts at rest, with no barrier or resonance calculated, and a negative one means that the step gives out energy. Single points in PySCF, in a triple-zeta basis with diffuse functions (quadruple zeta for CCSD(T)), on ωB97X-D3(BJ) structures, with a shared spin–orbit shift and, unless the value is vertical, zero-point energy. A member may never have been made. Each ion has the lowest form that any start reached. Other isomers weren't searched for, and may lie lower. The check that follows covers only the members that are marked as within it. On 16 measured thresholds of dissociative ionisation (of halomethanes, three hydrides and three carbonyls), ωB97M-V is off by a mean of 0.25 eV (2.1%), which passes the limit of 3% that was set beforehand, as do its trends."], "members": [{"member": "e⁻ + SnF4 → SnF3⁺ + F + 2 e⁻", "ωB97M-V": 14.65, "PBE0-D3(BJ)": 14.53, "r²SCAN-D4": 14.67, "B2GP-PLYP-D3(BJ)": 14.66, "CCSD(T)": 14.77}, {"member": "e⁻ + SnF3(OH) → SnF2(OH)⁺ + F + 2 e⁻", "ωB97M-V": 13.99, "PBE0-D3(BJ)": 13.86, "r²SCAN-D4": 13.99, "B2GP-PLYP-D3(BJ)": 13.98, "CCSD(T)": 14.09}, {"member": "e⁻ + SnF2(OH)2 → SnF(OH)2⁺ + F + 2 e⁻", "ωB97M-V": 13.4, "PBE0-D3(BJ)": 13.25, "r²SCAN-D4": 13.39, "B2GP-PLYP-D3(BJ)": 13.36, "CCSD(T)": 13.49}, {"member": "e⁻ + SnF(OH)3 → Sn(OH)3⁺ + F + 2 e⁻", "ωB97M-V": 12.86, "PBE0-D3(BJ)": 12.71, "r²SCAN-D4": 12.86, "B2GP-PLYP-D3(BJ)": 12.82, "CCSD(T)": 12.95}], "agreement": {"margin": 0.05, "all methods": {"on_each_member's_sign": {"agree": 4, "disagree": 0}, "on_each_pair's_order": {"agree": 6, "disagree": 0}}, "PBE0-D3(BJ) against ωB97M-V": {"on_each_member's_sign": {"agree": 4, "disagree": 0}, "on_each_pair's_order": {"agree": 6, "disagree": 0}, "mean_difference": -0.138, "mean_absolute_difference_as_percent_of_the_mean_size": 1.0, "mean_absolute_difference_in_changes_between_members_as_percent_of_their_mean_size": 1.8}, "r²SCAN-D4 against ωB97M-V": {"on_each_member's_sign": {"agree": 4, "disagree": 0}, "on_each_pair's_order": {"agree": 6, "disagree": 0}, "mean_difference": 0.0025, "mean_absolute_difference_as_percent_of_the_mean_size": 0.1, "mean_absolute_difference_in_changes_between_members_as_percent_of_their_mean_size": 1.5}, "B2GP-PLYP-D3(BJ) against ωB97M-V": {"on_each_member's_sign": {"agree": 4, "disagree": 0}, "on_each_pair's_order": {"agree": 6, "disagree": 0}, "mean_difference": -0.02, "mean_absolute_difference_as_percent_of_the_mean_size": 0.2, "mean_absolute_difference_in_changes_between_members_as_percent_of_their_mean_size": 3.0}, "CCSD(T) against ωB97M-V": {"on_each_member's_sign": {"agree": 4, "disagree": 0}, "on_each_pair's_order": {"agree": 6, "disagree": 0}, "mean_difference": 0.1, "mean_absolute_difference_as_percent_of_the_mean_size": 0.7, "mean_absolute_difference_in_changes_between_members_as_percent_of_their_mean_size": 1.7}}}, {"quantity": "the threshold at 0 K of dissociative attachment, with the electron on what remains, in eV", "methods_and_checks": ["A threshold is the least energy that an electron has to bring for the parts at rest, with no barrier or resonance calculated, and a negative one means that the step gives out energy. Single points in PySCF, in a triple-zeta basis with diffuse functions (quadruple zeta for CCSD(T)), on ωB97X-D3(BJ) structures, with a shared spin–orbit shift and, unless the value is vertical, zero-point energy. A member may never have been made. Each ion has the lowest form that any start reached. Other isomers weren't searched for, and may lie lower. Thresholds of attachment aren't checked against measurements."], "members": [{"member": "e⁻ + SnF4 → SnF3⁻ + F", "ωB97M-V": 0.37, "PBE0-D3(BJ)": 0.34, "r²SCAN-D4": 0.49, "B2GP-PLYP-D3(BJ)": 0.31, "CCSD(T)": 0.5}, {"member": "e⁻ + SnF3(OH) → SnF2(OH)⁻ + F", "ωB97M-V": 0.85, "PBE0-D3(BJ)": 0.84, "r²SCAN-D4": 0.96, "B2GP-PLYP-D3(BJ)": 0.8, "CCSD(T)": 0.97}, {"member": "e⁻ + SnF2(OH)2 → SnF(OH)2⁻ + F", "ωB97M-V": 1.35, "PBE0-D3(BJ)": 1.34, "r²SCAN-D4": 1.44, "B2GP-PLYP-D3(BJ)": 1.31, "CCSD(T)": 1.45}, {"member": "e⁻ + SnF(OH)3 → Sn(OH)3⁻ + F", "ωB97M-V": 1.79, "PBE0-D3(BJ)": 1.78, "r²SCAN-D4": 1.86, "B2GP-PLYP-D3(BJ)": 1.75, "CCSD(T)": 1.88}], "agreement": {"margin": 0.05, "all methods": {"on_each_member's_sign": {"agree": 4, "disagree": 0}, "on_each_pair's_order": {"agree": 6, "disagree": 0}}, "PBE0-D3(BJ) against ωB97M-V": {"on_each_member's_sign": {"agree": 4, "disagree": 0}, "on_each_pair's_order": {"agree": 6, "disagree": 0}, "mean_difference": -0.015, "mean_absolute_difference_as_percent_of_the_mean_size": 1.4, "mean_absolute_difference_in_changes_between_members_as_percent_of_their_mean_size": 1.3}, "r²SCAN-D4 against ωB97M-V": {"on_each_member's_sign": {"agree": 4, "disagree": 0}, "on_each_pair's_order": {"agree": 6, "disagree": 0}, "mean_difference": 0.0975, "mean_absolute_difference_as_percent_of_the_mean_size": 8.9, "mean_absolute_difference_in_changes_between_members_as_percent_of_their_mean_size": 3.6}, "B2GP-PLYP-D3(BJ) against ωB97M-V": {"on_each_member's_sign": {"agree": 4, "disagree": 0}, "on_each_pair's_order": {"agree": 6, "disagree": 0}, "mean_difference": -0.0475, "mean_absolute_difference_as_percent_of_the_mean_size": 4.4, "mean_absolute_difference_in_changes_between_members_as_percent_of_their_mean_size": 1.5}, "CCSD(T) against ωB97M-V": {"on_each_member's_sign": {"agree": 4, "disagree": 0}, "on_each_pair's_order": {"agree": 6, "disagree": 0}, "mean_difference": 0.11, "mean_absolute_difference_as_percent_of_the_mean_size": 10.1, "mean_absolute_difference_in_changes_between_members_as_percent_of_their_mean_size": 2.9}}}]}